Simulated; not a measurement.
{"formula": "Ba5SrO6", "space_group": "C2/m", "property": "barrier to an ion's migration", "of": {"ion": "Ba", "charge": 2, "mechanism": "vacancy", "path": "the easiest that leads in all three directions"}, "method": {"name": "r²SCAN in a supercell, on paths from nudged elastic bands in the learned potential PET-MAD", "program": "The DFT code, with UPET 0.3.1 and ASE 3.30 for the paths", "known_error": "For doubly charged ions in crystals without moments we have compared only four barriers with measurements, which plain r²SCAN missed by 0.1 to 0.3 eV, three of them too low."}, "notes": ["The barrier is the least energy, above the lowest form of one isolated vacancy, at which the hops that were found join into one network in three directions. The energy to make the vacancy, its binding to other defects, and zero-point motion are left out.", "The supercell has 60 atoms and repeats every 11.0 Å, with the crystal's lattice held. The vacancy is made by removing Ba²⁺, against a uniform background charge, so no polaron goes with it.", "The potential's own figures and the size corrections come from structures that the learned potential PET-MAD relaxed and DFT didn't. The potential was trained on r²SCAN, and has no notion of charge.", "Each energy has its own size correction, for the strain between the defect and its periodic copies, which the potential finds in a cell of 300 atoms. By a sum over point charges, the charge's interaction with its copies makes the barrier too high by about 0.7 eV divided by the static permittivity, which wasn't calculated.", "An element's sites are numbered in the order in which the structure lists them.", "The search follows a limited number of forms and hops, and can miss a lower path.", "Fixed settings of the search for hops, unless a run says otherwise: BFGS relaxes the defect's forms to 0.015 eV/Å or for 150 steps, whichever comes first. Each hop is first relaxed halfway along, in up to 5 of the roomiest ways past the atoms in between. Only hops that may bear on a barrier, and a few more, get a band, by one of those ways. Another way gets one only if its middle lies below that band's top, so a lower way can be missed. A band starts with 5 to 9 images between its ends, and has springs of 1 eV/Å² and the improved tangent. FIRE moves it to 0.3 eV/Å or for 25 steps, and then, with its top image climbing and looser limits for the others, to 0.04 eV/Å or for 80 steps. A band that passes a resting place is split there. A top image that hasn't settled is then moved on its own, by BFGS. A hop is given up if its ends relax to other places, if over 0.12 eV/Å is left on its top image, or if an atom jumps over 2.2 Å between images. In a larger cell BFGS relaxes each form and saddle to 0.01 eV/Å or for 110 steps, with a saddle kept from moving along its unstable mode, or along its band if none is found. It counts as lost there if its fastest atom's distance to one of its 4 nearest neighbours changes by over 0.3 Å. Any band still running 120 minutes into the search is stopped, and so is any relaxation at 180 minutes.", "Fixed settings of the denser bands in PET-MAD: up to 12 hops that still have no saddle, and may decide the easiest path or the barrier that was asked for, get such bands from two starts, and keep the lower. Those have 7 to 35 images between their ends, whatever number the run has set, and springs of 5 eV/Å². FIRE moves them whole for up to 250 steps, and only then do their top images climb, by BFGS. They are given up 220 minutes into the search, and in this potential the search's other two limits on time are 180 minutes longer than usual.", "Fixed settings of DFT's correction of a hop: it takes up to 10 quasi-Newton steps, which start from the potential's force constants and move no atom over 0.2 Å. They end once the next is predicted to change the energy by under 0.02 eV, or 0.06 after the last that is allowed, and that change is added. A saddle whose first forces reach 0.15 eV/Å (rms) is also tested by a step off it, if any step is left.", "The remaining notes are on the crystal's structure and ground state.", "The gap in r²SCAN is typically 20 to 30% too narrow, by our tests."], "caution": "Some of these results are doubtful; see the notes after them.", "structure": {"cell": {"a": 6.717, "b": 11.636, "c": 6.706, "beta": 109.49}, "sites": [["Ba", "2a", 0, 0, 0], ["Ba", "4g", 0, 0.3355, 0], ["Ba", "4h", 0, 0.1672, 0.5], ["Sr", "2d", 0, 0.5, 0.5], ["O", "4i", 0.2611, 0, 0.7452], ["O", "8j", 0.2415, 0.3398, 0.7439]], "relaxed_in": "r²SCAN", "starting_structure": "a calculated one from the Alexandria database"}, "values": {"barrier_in_all_three_directions_eV": 1.38, "hops_calculated_in_DFT": [{"between": "Ba2 and Ba1", "length_Å": 3.87, "direction": "in the ab plane", "saddle_above_the_lowest_form_eV": 1.32}, {"between": "Ba2 and Ba3", "length_Å": 3.88, "direction": "in the bc plane", "saddle_above_the_lowest_form_eV": 1.34}, {"between": "Ba3 and Ba3", "length_Å": 3.87, "direction": "in the ab plane", "saddle_above_the_lowest_form_eV": 1.38}, {"between": "Ba2 and Ba3", "length_Å": 3.87, "direction": "along [101]", "saddle_above_the_lowest_form_eV": 1.41}, {"between": "Ba1 and Ba3", "length_Å": 3.88, "direction": "in the bc plane", "saddle_above_the_lowest_form_eV": 1.45}, {"between": "Ba2 and Ba1", "length_Å": 3.9, "direction": "along b", "saddle_above_the_lowest_form_eV": 1.48}, {"between": "Ba2 and Ba2", "length_Å": 3.9, "direction": "in the ab plane", "saddle_above_the_lowest_form_eV": 1.5}], "energy_above_the_lowest_form_eV": {"Ba2": 0.0, "Ba1": 0.01}, "neighbours_of_the_moving_ion": {"at_the_limiting_saddle": "3 O at 2.41 to 2.72 Å, 1 more O at 2.87 Å and 1 Sr at 3.28 Å", "nearest_other_atom_there": "Ba at 3.28 Å", "nearest_O_there_had_they_not_moved": "1.98 to 2.92 Å", "nearest_O_when_it_is_on_its_lattice_site": "6 at 2.76 Å"}, "size_correction_in_the_barrier_eV": 0.11, "by_the_learned_potential_alone": {"barrier_in_all_three_directions_eV": 1.35, "energies_along_the_limiting_hop_without_size_correction_eV": [0.21, 0.32, 0.62, 1.09, 1.27, 1.1, 0.64, 0.33, 0.21], "limiting_hop_bows_by_Å": 0.5}}, "ground_state": {"method": "r²SCAN", "program": "dft", "energy_above_hull_meV_per_atom": 13, "magnetic_order": "none"}, "notes_on_the_results": {"notes": ["As the potential relaxes it, without DFT, the vacancy is lowest at Ba2. It is 0.01 eV higher at Ba1 and 0.19 eV higher at Ba3.", "For the lowest vacancy and the other form, DFT's energy is that of a structure which the potential relaxed and DFT didn't, since DFT's forces on it were already small.", "On the potential's vacancy and saddle, r²SCAN found forces of 0.06 eV/Å (rms). Relaxing the saddle in r²SCAN moved atoms by up to 0.05 Å. That took 1 step for the saddle.", "Of 12 candidate hops, the potential has a finished band for 9. The search dropped 3 of the 12 beforehand, for lying over about 5 eV halfway or for sliding to another resting place. With no correction for the cell's size, it has the limiting hop's top at 1.27 eV. The lowest hops that this calculation left to the potential are one from Ba2 to Ba2, of 3.83 Å along b, with its top at 1.12 eV; one from Ba3 to Ba3, of 3.89 Å along b, at 1.53 eV.", "The easiest path, which crosses the crystal along a, takes 1.32 eV, by a calculation that rests partly on structures which only the potential relaxed.", "In the supercell the potential has 1.19 eV for the saddle that limits its own easiest path, and on the same structures, with no atom moved, a second potential, PET-OMat, has 1.38 eV."]}, "run_times": {"this_property": ["The learned potential PET-MAD, relaxations and nudged elastic bands for a vacancy's hops, then single points of the smaller cell in PET-OMat (59 atoms, at least 9 paths, minima and saddles relaxed again with 299 atoms): 4.4 min on 16 vCPUs (AMD EPYC).", "The learned potential PET-MAD, finite-difference Hessian to precondition DFT's steps, 9 runs (59 atoms): 38 to 51 s each on 4 vCPUs (AMD EPYC), summing to 6.6 min.", "r²SCAN single point, 16 runs (59 atoms, 1 k-point, charged cell): 12 to 58 s each on 4 vCPUs, summing to 8.1 min.", "Together these used 2.1 vCPU-hours."]}}